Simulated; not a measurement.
{"formula": "Sr2Co2CP2", "space_group": "C2/m", "property": "orbital make-up of the electronic states", "method": {"name": "r²SCAN, with Löwdin's projections of the states", "program": "our DFT code", "known_error": "In our tests on 61 crystals, our DFT code and VASP agreed within 0.05 eV on a centre and 1 point on a share nine times in ten, but another choice of orbitals often changes a share by 10 to 60% of itself, and typically moves a centre by 0.1 eV, or by 0.3 for an early metal's d and 0.7 for a metal's p."}, "notes": ["Our DFT code projects the states on free atoms' orbitals, made orthogonal by Löwdin's method, and our own script averages over energy, so counts and shares are approximate.", "A shell's centre is the mean energy of the middle 80% of its filled states, over all its element's atoms, and its marks are the means around their 10% and 90% points. Its count includes its share of the bonds, so a formally empty shell has one too.", "Energies are from the Fermi level, and states are counted down to −12 eV, or −17 for C 2p and P 3p. A shell may have gaps between its marks, so its centre is a mean and needn't be a level. Weight in a distant band can pull a mark far out, and the centre too.", "Densities of states are of both spins, and are converged to about 5%, except beside narrow peaks and in dips. Those at the Fermi level are averaged over about 0.1 eV, so beside a steep edge they take in its tail.", "The rest of the states lies in shells that aren't named, such as most elements' outer s, or in no orbital, as between the atoms. Most metals' empty p shells aren't projected on, so their neighbours' counts and shares take in part of that weight.", "The empty d shell of Sr is projected on for the shares, and not for the counts.", "The d shell of Sr is wide enough to take in part of the neighbours' states, so its weight at the Fermi level can be too high.", "The remaining notes are on the crystal's structure and ground state.", "r²SCAN puts the magnetic metals Cr, Fe and Co too low in energy beside many of their compounds, so one that has been made can seem unstable, most of all where that element is among its competing phases.", "r²SCAN can give a metal moments that are too large, or that the real one lacks, and can choose the wrong order."], "caution": "The crystal's structure or ground state is in some doubt; see the notes after the results.", "values": {"filled_shells": {"Co 3d": {"electrons_per_atom": 7.9, "centre_eV": -2.65, "lower_mark_eV": -4.7, "upper_mark_eV": -0.8}, "C 2p": {"electrons_per_atom": 3.4, "centre_eV": -3.88, "lower_mark_eV": -5.3, "upper_mark_eV": -1.5}, "P 3p": {"electrons_per_atom": 4.2, "centre_eV": -3.64, "lower_mark_eV": -5.2, "upper_mark_eV": -1.0}}, "states_at_the_fermi_level_per_eV_per_atom": 0.43, "mean_states_per_eV_per_atom_in_ranges_from_the_fermi_level": {"−1.5 to 0 eV": 0.55, "−0.3 to 0 eV": 0.53, "0 to 0.3 eV": 0.42, "0 to 1.5 eV": 0.53}, "shares_at_the_fermi_level_percent": {"Co 3d": 50, "P 3p": 22, "Sr 4d": 14, "C 2p": 7, "the rest": 7}, "states_at_the_fermi_level_per_eV_per_atom_of_its_element": {"Sr 4d": 0.22, "Co 3d": 0.76, "C 2p": 0.22, "P 3p": 0.33}}, "structure": {"cell": {"a": 10.843, "b": 3.873, "c": 7.032, "beta": 124.28}, "sites": [["Sr", "4i", 0.4416, 0, 0.6813], ["Co", "4i", 0.1811, 0, 0.0666], ["C", "2a", 0, 0, 0], ["P", "4i", 0.1988, 0, 0.7627]], "relaxed_in": "r²SCAN", "starting_structure": "a calculated one from the Alexandria database"}, "ground_state": {"method": "r²SCAN", "program": "our DFT code", "energy_above_hull_meV_per_atom": 136, "magnetic_order": "antiferromagnetic"}, "notes_on_the_results": {"notes": ["Within 1.5 eV of the Fermi level the density of states, per eV and atom and averaged over about 0.1 eV, is highest (0.76) at the lower end of that range. Within 1.5 eV of the Fermi level it is lowest (0.31) at +0.60 eV.", "The remaining notes are on the crystal's structure and ground state.", "In its magnetic order, a distortion strains the crystal by up to 0.3% and shifts atoms by up to 0.01 Å, which is averaged out in the structure that is given."]}, "run_times": {"this_property": ["Our DFT code, r²SCAN single point with density of states, 2 runs (14 atoms, 252 k-points, 1,560-point k-mesh for the density of states, spin-polarised): 2.9 to 3.0 min each on 16 vCPUs.", "Of these, the runs added for the analysis of the shells (methods run: r²SCAN) used 48 vCPU-minutes.", "Of these, the runs added for the analysis of the Fermi level (methods run: r²SCAN) used 47 vCPU-minutes.", "A calculation may also rest on runs that weren't added for it."]}}